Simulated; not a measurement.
{"formula": "BaY4Si5O17", "space_group": "P2_1/m", "property": "dielectric response", "method": {"name": "r²SCAN perturbation theory, at 0 K", "program": "dft", "known_error": "In our tests against measurements, in r²SCAN, electronic permittivities of main-group and closed-shell compounds were typically 4% too high (65 crystals), and static ones under 20 were 4% off (85, mostly measured at room temperature)."}, "notes": ["The indices and the reflectance, at normal incidence, hold well below the gap and above the vibrations, and the polarisability is by Clausius and Mossotti's relation. A single permittivity is a mean over directions, and the single index and the reflectance follow from the mean electronic permittivity. The principal indices are listed lowest first, and the birefringence is their spread.", "Tensors have x along a and y in the plane of a and b, and a Born tensor is that of the atom at its site's listed position, with a row for each direction of the field. An element's sites are numbered in the structure's order.", "The listed frequencies are harmonic, at Γ and transverse, with each degenerate set given once. Stability away from Γ wasn't calculated.", "The remaining notes are on the crystal's structure and ground state.", "The gap in r²SCAN is typically 20 to 30% too narrow, by our tests."], "values": {"static_permittivity": 9.65, "electronic_permittivity": 3.05, "ionic_permittivity": 6.6, "refractive_index": 1.75, "principal_refractive_indices": [1.729, 1.748, 1.759], "birefringence": 0.03, "reflectance_below_the_gap": 0.074, "electronic_polarisability_Å3_per_formula_unit": 35.0, "static_permittivity_tensor": [[9.37, 0, -0.06], [0, 10.8, 0], [-0.06, 0, 8.8]], "electronic_permittivity_tensor": [[3.09, 0, 0.01], [0, 2.99, 0], [0.01, 0, 3.06]], "born_charges_e": [{"site": "Ba", "mean": 2.69, "tensor": [[2.79, 0, -0.04], [0, 2.83, 0], [-0.04, 0, 2.44]]}, {"site": "Y1", "mean": 3.72, "tensor": [[3.9, -0.05, 0.12], [-0.11, 3.53, 0.33], [0.1, 0.25, 3.72]]}, {"site": "Y2", "mean": 3.72, "tensor": [[3.92, -0.12, -0.03], [-0.1, 3.4, 0], [-0.07, -0.03, 3.84]]}, {"site": "Si1", "mean": 3.31, "tensor": [[3.28, 0, 0.21], [0, 3.26, 0], [-0.03, 0, 3.4]]}, {"site": "Si2", "mean": 3.43, "tensor": [[3.42, -0.03, 0.03], [0.07, 3.43, -0.11], [0.07, -0.25, 3.44]]}, {"site": "Si3", "mean": 3.31, "tensor": [[3.14, 0.05, -0.1], [-0.19, 3.35, -0.04], [0.06, 0.2, 3.44]]}, {"site": "O1", "mean": -1.97, "tensor": [[-1.9, -0.89, -0.44], [-0.86, -2.45, -0.57], [-0.43, -0.52, -1.56]]}, {"site": "O2", "mean": -1.99, "tensor": [[-2.47, 0, -0.46], [0, -1.81, 0], [-0.47, 0, -1.7]]}, {"site": "O3", "mean": -2.04, "tensor": [[-2.36, 0, 0.39], [0, -2.08, 0], [0.5, 0, -1.69]]}, {"site": "O4", "mean": -1.91, "tensor": [[-1.62, -0.36, -0.23], [-0.43, -2.23, -0.73], [-0.26, -0.65, -1.89]]}, {"site": "O5", "mean": -1.99, "tensor": [[-2.3, 0.57, -0.31], [0.59, -2.18, 0.02], [-0.26, 0.04, -1.47]]}, {"site": "O6", "mean": -2.03, "tensor": [[-2.24, -0.32, -0.35], [-0.35, -2.46, 0.14], [-0.29, 0.07, -1.39]]}, {"site": "O7", "mean": -2.04, "tensor": [[-1.72, -0.28, 0.14], [-0.26, -1.63, -0.25], [0.1, -0.32, -2.78]]}, {"site": "O8", "mean": -2.08, "tensor": [[-2.16, -0.45, 0.53], [-0.45, -1.73, -0.2], [0.51, -0.16, -2.35]]}, {"site": "O9", "mean": -2.09, "tensor": [[-1.94, 0.45, -0.15], [0.42, -1.67, 0.31], [-0.17, 0.45, -2.67]]}, {"site": "O10", "mean": -2.03, "tensor": [[-2.08, 0.36, 0.53], [0.39, -1.7, 0.17], [0.44, 0.15, -2.32]]}], "infrared_active_frequencies_cm-1": [32, 62, 71, 71, 90, 91, 92, 97, 102, 112, 124, 129, 137, 150, 151, 165, 177, 181, 182, 187, 199, 205, 206, 216, 227, 232, 245, 252, 262, 266, 275, 286, 302, 315, 328, 336, 342, 346, 364, 370, 371, 389, 404, 418, 422, 448, 455, 466, 467, 475, 489, 494, 502, 515, 529, 530, 545, 547, 552, 558, 561, 644, 693, 850, 856, 861, 863, 893, 894, 922, 922, 928, 940, 950, 965, 965, 980, 983, 1021, 1107, 1133], "permittivity_that_each_adds": [0.25, 0.11, 0.08, 0.05, 0.06, 0.25, 0.54, 0.03, 0.29, 0.05, 0.01, 0.04, 0.07, 0.03, 0.06, 0.11, 0.0, 0.01, 0.22, 0.05, 0.03, 0.33, 0.3, 0.07, 0.13, 0.31, 0.02, 0.09, 0.09, 0.22, 0.01, 0.58, 0.1, 0.13, 0.2, 0.04, 0.0, 0.15, 0.01, 0.02, 0.05, 0.0, 0.0, 0.02, 0.01, 0.03, 0.01, 0.03, 0.01, 0.2, 0.12, 0.0, 0.0, 0.03, 0.0, 0.11, 0.01, 0.02, 0.01, 0.01, 0.09, 0.04, 0.01, 0.04, 0.09, 0.01, 0.02, 0.18, 0.01, 0.01, 0.02, 0.05, 0.0, 0.0, 0.02, 0.09, 0.01, 0.08, 0.03, 0.02, 0.0], "other_optical_frequencies_cm-1": [53, 71, 80, 89, 100, 101, 111, 123, 123, 127, 145, 153, 153, 162, 174, 179, 191, 200, 202, 207, 209, 215, 226, 235, 256, 261, 274, 277, 284, 297, 307, 313, 320, 322, 331, 340, 347, 353, 355, 370, 391, 397, 407, 424, 447, 456, 463, 465, 479, 482, 489, 498, 520, 522, 533, 534, 556, 562, 641, 660, 663, 695, 862, 869, 883, 893, 919, 923, 926, 941, 943, 953, 959, 964, 979, 985, 1037, 1041], "highest_polar_longitudinal_frequency_cm-1": 1137}, "structure": {"cell": {"a": 5.542, "b": 19.794, "c": 6.881, "beta": 106.65}, "sites": [["Ba", "2e", 0.2433, 0.25, 0.3107], ["Y", "4f", 0.3011, 0.0389, 0.6182], ["Y", "4f", 0.3523, 0.6584, 0.0185], ["Si", "2e", 0.0644, 0.25, 0.7807], ["Si", "4f", 0.1968, 0.0608, 0.0956], ["Si", "4f", 0.2284, 0.6358, 0.4927], ["O", "2a", 0, 0, 0], ["O", "2e", 0.3559, 0.25, 0.9186], ["O", "2e", 0.8665, 0.25, 0.9142], ["O", "4f", 0.0184, 0.1837, 0.6304], ["O", "4f", 0.0437, 0.1284, 0.1151], ["O", "4f", 0.1031, 0.5635, 0.5188], ["O", "4f", 0.3624, 0.6735, 0.703], ["O", "4f", 0.3696, 0.0732, 0.9412], ["O", "4f", 0.3741, 0.0342, 0.3131], ["O", "4f", 0.4194, 0.6295, 0.3516]], "relaxed_in": "r²SCAN", "starting_structure": "a calculated one from the Materials Project"}, "ground_state": {"method": "r²SCAN", "program": "dft", "energy_above_hull_meV_per_atom": 0, "magnetic_order": "none"}, "notes_on_the_results": {"notes": ["Of the 6.60 that the ions add to the mean permittivity, 0.58 comes from the vibration at 286 cm⁻¹ (kinetic energy 63% O and 32% Y) and 0.54 from that at 92 cm⁻¹ (47% Ba, 31% O and 15% Y). The lowest vibration that adds 0.1 or more is at 32 cm⁻¹ (40% O, 37% Y and 15% Si), and adds 0.25. The polar vibrations' mean frequency, weighted by what each adds and taken over inverse squares, is 115 cm⁻¹.", "The lowest optical vibration's kinetic energy is 40% O, 37% Y and 15% Si, and the highest one's 78% O and 22% Si.", "The structure's symmetry forbids piezoelectricity."]}, "run_times": {"this_property": ["r²SCAN DFPT Γ-point phonons, permittivity and Born charges with their ground state (54 atoms, 12 k-points, further k-points of its own for the field's response): 5.2 min on 16 vCPUs (AMD EPYC)."]}}